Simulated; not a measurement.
{"formula": "AgFe(SO4)2", "space_group": "C2/m", "property": "relaxed structure and formation energy", "method": {"name": "r²SCAN+U (U = 2.5 eV on Fe)", "program": "dft", "known_error": "On oxides and halides with a U in our tests, it missed measured formation enthalpies by 0.03 eV per atom and volumes by 1% on average. Its competing phases and elements may have used any of our builds. Put on one zero, their energies agreed within 0.13 meV per atom in nine of ten, but about one magnetic run in fifty ended in another state."}, "notes": ["The hull is built from a list of measured and predicted phases of these elements, in the same method. Most of those were relaxed by a learned potential and then loosely by DFT, which in a few left the potential's cell as it was.", "The energies of the metals with a U, and of O₂, F₂ and Cl₂, each have a shift that is fitted to measured formation enthalpies.", "A label such as O1 counts that element's sites, in the structure's order.", "Through its 6 O, Ag shares edges with 2 Fe, and corners with 6 S. Through its 6 O, Fe shares edges with 2 Ag, and corners with 6 S. Through its 4 O, S shares corners with 3 Ag and 3 Fe.", "The formation energy is relative to fcc Ag, Fe's fitted energy, orthorhombic S₈ and O₂'s fitted energy.", "Our list of phases has no other structure of this formula, so none was compared.", "The relaxed crystal is itself among the listed phases, one from the Materials Project.", "Its gap is called direct or indirect in the zone of the magnetic cell, which is twice as large as the crystal's primitive cell and folds its bands.", "In our tests on oxides, the gap in r²SCAN with a U missed measured ones by 0.5 eV on average, and was about as often too wide as too narrow.", "r²SCAN+U can choose the wrong magnetic order, or give one to a crystal that really has none."], "caution": "Some of these results are doubtful; see the notes after them.", "structure": {"cell": {"a": 8.086, "b": 5.21, "c": 7.273, "beta": 90.46}, "sites": [["Ag", "2a", 0, 0, 0], ["Fe", "2c", 0, 0, 0.5], ["S", "4i", 0.3564, 0, 0.7182], ["O", "4i", 0.2369, 0, 0.563], ["O", "4i", 0.2809, 0, 0.8975], ["O", "8j", 0.0358, 0.2681, 0.302]], "relaxed_in": "r²SCAN+U (U = 2.5 eV on Fe)", "before_relaxation": {"source": "a calculated one from the Materials Project", "space_group": "C2/m", "cell": {"a": 8.133, "b": 5.243, "c": 7.505, "beta": 92.53}, "sites": [["Ag", "2a", 0, 0, 0], ["Fe", "2c", 0, 0, 0.5], ["S", "4i", 0.3635, 0, 0.7147], ["O", "4i", 0.2393, 0, 0.5625], ["O", "4i", 0.2943, 0, 0.89], ["O", "8j", 0.0289, 0.2672, 0.3049]]}}, "values": {"formation_energy_eV_per_atom": -1.447, "energy_above_hull_meV_per_atom": 1, "band_gap_eV": 1.39, "gap_is_direct": true, "least_direct_gap_eV": 1.39, "density_g_per_cm3": 3.86, "volume_Å3_per_atom": 12.77, "magnetic_order": "antiferromagnetic", "kind_of_order_is_decided_in_this_method": true, "net_moment_μB_per_formula_unit": 0.0, "dimensions_of_bonding": 3, "is_polar": false, "nearest_neighbours_Å": {"S–O": 1.44, "Fe–O": 1.97, "Ag–O": 2.4}, "neighbours": {"Ag": "6 O (2 at 2.40 and 4 at 2.62 Å)", "Fe": "6 O (2 at 1.97 and 4 at 2.03 Å) [FeO₆ octahedron]", "S": "4 O (1 at 1.44, 1 at 1.48 and 2 at 1.50 Å)", "O1": "1 S at 1.48 Å and 1 Fe at 1.97 Å (S–O–Fe 144°)", "O2": "1 S at 1.44 Å and 1 Ag at 2.40 Å (S–O–Ag 134°)", "O3": "1 S at 1.50 Å, 1 Fe at 2.03 Å (S–O–Fe 135°) and 1 Ag at 2.62 Å"}, "shortest_distances_of_other_pairs_Å": {"Ag–Fe": 3.64}, "lowest_mixture_of_other_formulas": [{"formula": "Fe2(SO4)3", "space_group": "R-3", "share_of_atoms": 0.708, "formation_energy_eV_per_atom": -1.604, "structure_is_from": "the Materials Project"}, {"formula": "Ag2SO4", "space_group": "Fddd", "share_of_atoms": 0.292, "formation_energy_eV_per_atom": -1.071, "structure_is_from": "the Materials Project"}], "energy_above_that_mixture_meV_per_atom": 1}, "notes_on_the_results": {"notes": ["DFT reaches this structure both by itself and after a learned potential has taken the relaxation's first steps. Its relaxation looked for no distortion of lower symmetry, except any that an order of spins or orbitals brings. A separate calculation of its harmonic phonons, in the same method, gave an imaginary mode. That may mean that the crystal would distort at 0 K, but in a metal or a magnet it can also be only an error of that calculation. These values are for the structure as given.", "Occupations of the d shells' natural orbitals, out of 1 for each spin, with U = 2.5 eV on Fe: Fe, majority 1.00, 0.99 × 4 and minority 0.22 × 2, 0.10 × 2, 0.07."]}, "run_times": {"relaxation_and_ground_state": ["r²SCAN+U single point, 12 runs: from 7 s (12 atoms, 48 k-points, light settings) to 19 s (12 atoms, 63 k-points, spin-polarised) on 4 vCPUs (AMD EPYC), summing to 2.4 min.", "r²SCAN+U single point, 4 runs (spin-polarised): from 7 s (24 atoms, 24 k-points, light settings) to 20 s (24 atoms, 144 k-points) on 16 vCPUs (AMD EPYC), summing to 47 s.", "r²SCAN+U relaxation, 3 runs (12 atoms, spin-polarised): from 7 s (60 k-points, 2 steps) to 16 s (63 k-points, 8 steps) on 16 vCPUs (AMD EPYC), summing to 34 s.", "r²SCAN+U single point with band energies, 2 runs (24 atoms, 144 k-points, spin-polarised): 26 s (bands at 41 k-points) and 48 s (bands at 135 k-points) on 16 vCPUs (AMD EPYC).", "Together these used 51 vCPU-minutes."]}}